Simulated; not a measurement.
{"formula": "FePa2S6", "space_group": "P2_1/c", "property": "relaxed structure and formation energy", "method": {"name": "r²SCAN", "program": "dft", "known_error": "On compounds of Pa to Cm in our tests, with or without rVV10, it missed over 50 measured formation enthalpies by 0.07 to 0.08 eV per atom and 147 volumes by 2.2% on average. Its competing phases and elements may have used any of our builds. Put on one zero, their energies agreed within 0.13 meV per atom in nine of ten, but about one magnetic run in fifty ended in another state."}, "notes": ["A learned potential took the relaxation's first steps, and DFT finished it. No distortion of lower symmetry was looked for, except any that an order of spins or orbitals brings, so the crystal may be unstable against one.", "The values with spin–orbit coupling rest on a further run, with no atom moved and the spins started along c. All the others leave it out. With Pa to Cm we haven't tested the coupling's effect on the formation energy against measurement, and it can differ much between functionals and between programs.", "The hull is built from a list of measured and predicted phases of these elements, in the same method. Most of those were relaxed by a learned potential and then loosely by DFT, which in a few left the potential's cell as it was.", "In our tests the cohesive energies of 22 transition metals missed by 0.4 eV per atom on average, and a compound carries its elements' errors in proportion.", "In our tests the cohesive energies of Th to Cm missed by up to 1 eV per atom.", "A label such as S1 counts that element's sites, in the structure's order.", "Our list of phases has no other structure of this formula, so none was compared.", "Few compounds of Pa have been made, so a missing competing phase is likelier than usual.", "Protactinium has no stable isotope, so this crystal is radioactive.", "r²SCAN can choose the wrong magnetic order, or give one to a crystal that really has none."], "caution": "Some of these results are doubtful; see the notes after them.", "structure": {"cell": {"a": 6.149, "b": 6.929, "c": 10.55, "beta": 125.49}, "sites": [["Fe", "2a", 0, 0, 0], ["Pa", "4e", 0.1964, 0.1318, 0.7425], ["S", "4e", 0.0976, 0.1801, 0.4391], ["S", "4e", 0.273, 0.6672, 0.4361], ["S", "4e", 0.4023, 0.0359, 0.2559]], "relaxed_in": "r²SCAN", "before_relaxation": {"source": "a guess, made by putting other elements into another crystal's structure, and relaxing or resizing it with learned potentials", "space_group": "P2_1/c", "cell": {"a": 5.949, "b": 6.921, "c": 10.268, "beta": 124.03}, "sites": [["Fe", "2a", 0, 0, 0], ["Pa", "4e", 0.2023, 0.123, 0.7474], ["S", "4e", 0.092, 0.1956, 0.4433], ["S", "4e", 0.274, 0.6688, 0.4436], ["S", "4e", 0.3761, 0.0265, 0.2524]]}}, "values": {"formation_energy_eV_per_atom": -1.506, "energy_above_hull_meV_per_atom": 0, "cohesive_energy_eV_per_atom": 5.41, "band_gap_eV": 0.54, "gap_is_direct": false, "least_direct_gap_eV": 0.6, "density_g_per_cm3": 6.45, "volume_Å3_per_atom": 20.33, "magnetic_order": "antiferromagnetic", "kind_of_order_is_decided_in_this_method": true, "net_moment_μB_per_formula_unit": 0.0, "formation_energy_with_spin_orbit_eV_per_atom": -1.516, "band_gap_with_spin_orbit_eV": 0.44, "dimensions_of_bonding": 3, "is_polar": false, "nearest_neighbours_Å": {"Fe–S": 2.39, "Pa–S": 2.59}, "neighbours": {"Fe": "6 S (2 at 2.39, 2 at 2.44 and 2 at 2.48 Å) and 2 Pa at 3.31 Å [FeS₆ octahedron, angles 86 to 94°]", "Pa": "8 S at 2.59 to 3.06 Å and 1 Fe at 3.31 Å [1 more S at 3.87 Å]", "S1": "1 Fe at 2.48 Å and 3 Pa (1 at 2.76, 1 at 2.80 and 1 at 2.91 Å)", "S2": "1 Fe at 2.44 Å and 3 Pa (1 at 2.74, 1 at 2.75 and 1 at 3.06 Å)", "S3": "1 Fe at 2.39 Å and 2 Pa at 2.59 and 2.72 Å"}, "lowest_mixture_of_other_formulas": [{"formula": "Pa2S5", "space_group": "C2/c", "share_of_atoms": 0.778, "formation_energy_eV_per_atom": -1.766, "structure_is_from": "Alexandria"}, {"formula": "FeS", "space_group": "P4/nmm", "share_of_atoms": 0.222, "formation_energy_eV_per_atom": -0.55, "structure_is_from": "the Materials Project"}], "energy_above_that_mixture_meV_per_atom": -10}, "notes_on_the_results": {"notes": ["Through its 6 S, Fe shares faces with 2 Pa, edges with 4 Pa, and corners with 2 Pa. Through its 8 S, Pa shares a face with 1 Fe, edges with 2 Fe and 4 Pa, and corners with 1 Fe and 6 Pa.", "The formation energy is relative to ferromagnetic bcc Fe, tetragonal Pa and orthorhombic S₈.", "The band gap is indirect, from a point near k = (0.12, 0.28, −0.08) to Γ. At their nearest, the two edges' k-points lie 0.29 Å⁻¹ apart. The least direct gap lies at a point near k = (0.04, 0.12, 0.01). Here k is in the reciprocal axes of the conventional cell.", "Spin–orbit coupling changes the gap by at most a third, and on average narrows the direct gaps by under a third of the least one, so the bands are taken not to be inverted by it.", "Without a U, the gap in r²SCAN of a compound with moments on an open d shell can be several times too narrow."]}, "run_times": {"relaxation_and_ground_state": ["The learned potential PET-OMat, first guess at the structure, which DFT may not use (18 atoms): 9 s on 4 vCPUs (Intel Xeon).", "r²SCAN single point, 2 runs (18 atoms): 14 s (60 k-points, light settings) and 49 s (36 k-points, spin-polarised) on 4 vCPUs (Intel Xeon).", "r²SCAN single point, 14 runs: from 6 s (18 atoms, 60 k-points, spin-polarised, light settings) to 49 s (36 atoms, 32 k-points, spin-polarised, light settings) on 16 vCPUs, summing to 6.4 min.", "r²SCAN relaxation, 2 runs (18 atoms, 7 steps): 18 s (60 k-points) and 28 s (120 k-points, spin-polarised) on 16 vCPUs.", "r²SCAN single point with band energies, 4 runs (18 atoms, spin-polarised): from 28 s (36 k-points, bands at 21 k-points) to 1.7 min (120 k-points, bands at 61 k-points) on 16 vCPUs (Intel Xeon), summing to 4.7 min.", "r²SCAN+SOC single point with band energies, 2 runs (18 atoms, 36 k-points): 69 s (bands at 21 k-points) and 78 s (with a search for the band edges over many further k-points) on 16 vCPUs (Intel Xeon).", "Together these used 3.9 vCPU-hours."]}}